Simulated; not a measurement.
{"material": "amorphous Ge₁₈Te₅₂S₃₀", "nominal_atomic_percent": {"Ge": 18.0, "S": 30.0, "Te": 52.0}, "how_its_cells_were_made": "A learned potential (a NEP) cooled 6 melts of about 100 atoms (starting temperature 1200 K) at 0.7 K/ps, under 0.3 GPa, and another, PET-MAD, annealed them. VASP, in r²SCAN+rVV10 without spin, then relaxed each glass's atoms and volume at 0 K. The melts were cooled under a load, which was chosen to bring six trial glasses near their measured densities. So fast a quench leaves more disorder than a real glass has, and the composition may really crystallise or unmix.", "caution": "Some of these results are doubtful; see the notes after them.", "cell": "Number 2 of 5. One cell's values scatter about the glass's.", "atoms_in_the_cell": {"Ge": 18, "S": 30, "Te": 52}, "structure": {"method": "A learned potential's quench, last relaxed in r²SCAN+rVV10 by our DFT code.", "cubic_cell_side_angstrom": 14.731, "positions_angstrom": {"Ge": [[0.28, 5.62, 6.6], [7.81, 6.62, 11.56], [9.47, 5.12, 6.77], [9.0, 13.29, 4.85], [11.85, 12.85, 11.16], [4.27, 0.35, 2.08], [6.12, 10.79, 0.37], [14.42, 3.36, 4.01], [11.33, 6.15, 11.27], [10.31, 0.39, 6.7], [6.73, 12.75, 3.11], [14.6, 10.9, 10.25], [11.73, 9.46, 11.32], [13.32, 7.97, 8.77], [12.49, 3.11, 6.91], [7.38, 8.49, 13.79], [1.32, 14.4, 3.8], [7.69, 2.78, 6.63]], "S": [[12.35, 0.91, 7.42], [0.34, 5.47, 4.35], [11.07, 4.29, 8.13], [8.92, 12.27, 2.87], [10.54, 14.52, 10.47], [10.27, 12.84, 6.64], [12.3, 3.18, 4.69], [13.35, 6.28, 10.24], [6.82, 13.04, 5.33], [5.44, 11.07, 2.5], [7.49, 8.86, 11.59], [8.19, 6.41, 13.82], [9.73, 0.64, 4.55], [6.48, 0.03, 2.13], [14.51, 3.69, 7.67], [10.41, 11.19, 11.76], [9.18, 3.63, 5.14], [3.49, 13.84, 3.81], [0.31, 9.44, 8.62], [9.43, 6.19, 10.07], [13.1, 12.36, 9.38], [13.39, 7.18, 6.69], [13.81, 9.78, 12.0], [8.32, 10.21, 0.12], [11.12, 7.85, 12.73], [7.54, 4.69, 7.83], [9.87, 7.17, 6.1], [11.42, 9.07, 9.13], [8.69, 1.23, 7.98], [5.31, 8.75, 14.59]], "Te": [[2.07, 5.89, 0.18], [9.65, 3.17, 1.55], [0.29, 12.55, 5.46], [9.13, 14.71, 14.26], [2.12, 9.41, 4.66], [11.32, 12.22, 0.08], [11.51, 1.3, 0.59], [0.66, 0.15, 1.31], [2.9, 1.07, 10.97], [4.08, 5.44, 5.16], [5.21, 4.38, 0.74], [2.71, 6.22, 7.39], [7.5, 12.43, 8.82], [1.87, 12.12, 11.31], [2.42, 10.14, 13.24], [13.88, 3.27, 12.62], [1.29, 13.74, 7.87], [7.25, 7.64, 3.08], [5.3, 1.36, 12.53], [3.55, 2.88, 2.38], [4.2, 10.83, 5.72], [14.15, 0.98, 11.17], [3.23, 13.91, 14.7], [4.04, 13.81, 7.51], [8.49, 13.84, 11.55], [1.45, 10.83, 0.96], [5.64, 5.3, 11.06], [13.97, 9.17, 1.59], [5.76, 12.85, 13.56], [11.24, 6.59, 4.08], [5.03, 12.61, 9.89], [8.01, 2.61, 13.99], [3.59, 7.57, 3.3], [2.41, 4.19, 10.73], [12.28, 13.22, 2.42], [7.35, 9.6, 8.01], [1.82, 6.95, 10.89], [12.4, 5.45, 1.18], [1.48, 1.89, 5.15], [2.4, 3.54, 13.49], [9.84, 8.16, 2.3], [11.15, 3.84, 12.32], [4.21, 1.84, 8.35], [13.06, 10.8, 3.65], [7.0, 4.91, 2.85], [14.02, 3.08, 1.41], [5.45, 2.14, 5.67], [4.71, 9.29, 8.16], [14.25, 6.62, 14.1], [4.32, 8.08, 11.09], [7.06, 2.67, 10.91], [13.39, 13.64, 13.14]]}}, "density": {"method": "The volume that VASP's r²SCAN+rVV10 gave after the learned potential's quench.", "known_error": "It was about 4% under the measured density in 32 chalcogenide glasses and films.", "g_per_cm3": 4.63}, "thermal_conductivity": {"method": "Calculated by the harmonic theory of Allen and Feldman, in r²SCAN+rVV10 without spin, by our plane-wave PAW DFT code. That relaxed the cell's atoms again at its volume, to 0.003 eV/Å, and found its force constants by perturbation theory, at 300 eV and Γ. They were interpolated to 4×4×4 wavevectors. The long-ranged forces of the Born charges are left out in this cell, where the filled and empty levels at that k-point, which may be a defect's, lie within 0.5 eV, and the levels there are smeared by 0.05 eV. A mode's diffusivity sums its couplings to the others by the heat flux, and we gave that sum's delta function a Gaussian's standard deviation of 0.38 meV, which is four spacings of the lower half of the modes. The modes have Bose–Einstein statistics, and the structure is frozen at every temperature. Anharmonicity, the long free paths of sound waves, any electrons' heat and a film's interfaces are left out.", "known_error": "It usually reads low, and it failed its check on changes. For about 35 chalcogenide glasses and films at room temperature, it gave a median of about 0.75 of the measured value, and 0.6 to 1.15 for eight in ten. Most bulk selenides read about 0.7, as did Ge₂Sb₂Te₅, the best-measured film, while one laboratory's films and two Te-rich glasses mostly read high. It followed the changes among bulk Ge–Ga–Se glasses, but among like tellurides it did worse than assuming none. Other temperatures are unchecked, and many such glasses soften or crystallise below 600 K.", "at_300_k_w_per_m_k": 0.133, "along_x_y_and_z_at_300_k_w_per_m_k": [0.149, 0.132, 0.118], "by_temperature_w_per_m_k": {"100 K": 0.122, "150 K": 0.128, "200 K": 0.13, "250 K": 0.132, "300 K": 0.133, "400 K": 0.133, "500 K": 0.134, "600 K": 0.134}}, "notes_on_the_results": {"caution": ["Some or all of this glass's cells have partly unmixed, into domains about as wide as a cell. So the values can depend on the cell's size, and needn't be a uniform glass's. "], "remarks": ["One melt gave no relaxation. The relaxation stalled."]}, "run_times": ["r²SCAN+rVV10 relaxation, perturbation theory and Allen–Feldman sums in our DFT code (100 atoms): 1,006 s on 16 vCPUs (AMD EPYC)."]}